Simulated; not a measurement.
{"formula": "Mg16IrAl12", "space_group": "R3m", "property": "plasma frequency and Fermi velocity", "method": {"name": "r²SCAN", "program": "The DFT code and BoltzTraP2 26.3.1", "known_error": "In our tests on 28 metals, its plasma frequencies missed the measured ones by 13% in the median and were mostly too high, most of all in the magnets Fe and FeSn, at 1.7 and 2.6 times the measured."}, "notes": ["BoltzTraP2 interpolated the bands from 891 irreducible k-points. The sums over the Fermi surface are at 300 K, without spin–orbit coupling. The plasma frequency is Drude's, unscreened. All electrons are taken to have one mean free path λ, which isn't calculated. Correlations that make electrons heavier are left out."], "structure": {"cell": {"a": 14.43, "c": 9.261}, "sites": [["Mg", "3a", 0, 0, 0], ["Mg", "9b", 0.0832, 0.9168, 0.4919], ["Mg", "9b", 0.1193, 0.8807, 0.8974], ["Mg", "9b", 0.1967, 0.8033, 0.1336], ["Mg", "18c", 0.0425, 0.3567, 0.3785], ["Ir", "3a", 0, 0, 0.2778], ["Al", "9b", 0.2028, 0.7972, 0.6217], ["Al", "9b", 0.2696, 0.7304, 0.3978], ["Al", "18c", 0.153, 0.486, 0.8634]], "relaxed_in": "r²SCAN", "starting_structure": "a calculated one from the Alexandria database"}, "values": {"plasma_frequency_eV": 3.25, "rms_fermi_velocity_1e5_m_per_s": 4.91, "resistivity_times_mean_free_path_1e-16_ohm_m2": 25.1, "lowest_plasma_frequency_eV": 3.1, "highest_plasma_frequency_eV": 3.32, "resistivity_times_mean_free_path_along_best_axis_1e-16_ohm_m2": 24.9, "resistivity_times_mean_free_path_along_worst_axis_1e-16_ohm_m2": 25.5}, "ground_state": {"method": "r²SCAN", "program": "dft", "energy_above_hull_meV_per_atom": 53, "magnetic_order": "none"}, "notes_on_the_results": {"notes": ["The plasma frequency is 3.32 eV in the ab plane and 3.10 along c, with a root mean square of 3.25. On their own k-mesh, these sums have 0.32 states per eV and atom at the Fermi level.", "The resistivity times λ is 24.9 × 10⁻¹⁶ Ω m² in the ab plane and 25.5 along c, with a harmonic mean of 25.1."]}, "run_times": {"this_property": ["r²SCAN single point with band energies, 9 runs (29 atoms, 5×5×5 k-mesh): from 44 s to 3.5 min (both of those: bands at 320 k-points) on 16 vCPUs, summing to 17 min.", "BoltzTraP2, band interpolation and Boltzmann transport, 5 runs (29 atoms, 11 bands): from 4 s (26 irreducible k-points) to 7 s (891 irreducible k-points) on 4 vCPUs (AMD EPYC), summing to 24 s.", "Together these used 4.5 vCPU-hours."]}}